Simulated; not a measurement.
{"formula": "Sr2CuF6", "space_group": "Cmce", "property": "effective masses", "method": {"name": "r²SCAN without spin–orbit coupling or phonons, as the bare bands' conductivity masses, averaged over each edge's carriers at 300 K", "program": "The DFT code and BoltzTraP2 26.3.1"}, "notes": ["A carrier's mass is the harmonic mean over directions.", "The distance to the next band is the least at one k-point, among the states within 0.1 eV of the edge.", "A density-of-states mass is that of one band with both spins which would hold as many carriers.", "The moments are held in their order, which a real crystal may have lost at 300 K. Another order, even of nearly the same energy, can halve or double a heavy mass.", "Values are capped at 50 mₑ. A heavier mass is only rough, and the interpolation's noise can make it far too light.", "Coordinates of k are in the reciprocal axes of the conventional cell.", "The remaining notes are on the crystal's structure and ground state.", "r²SCAN can choose the wrong magnetic order, or give one to a crystal that really has none."], "caution": "Some of these results are doubtful; see the notes after them.", "values": {"electron_mass_mₑ": "over 50", "electron_masses_by_direction_mₑ": {"along c": "over 50", "along b": "over 50", "along a": "over 50"}, "electron_density_of_states_mass_mₑ": 26, "effective_density_of_conduction_states_at_300_K_per_cm3": 3.2e+21, "conduction_bottom_at": "zone-boundary point k = (0.5, 0.5, 0.5)", "distance_to_the_next_conduction_band_of_its_spin_eV": 0.0, "distance_to_the_conduction_bottom_of_the_other_spin_eV": 2.88, "hole_mass_mₑ": "over 50", "hole_masses_by_direction_mₑ": {"along c": 48, "along b": "over 50", "along a": "over 50"}, "hole_density_of_states_mass_mₑ": 21, "effective_density_of_valence_states_at_300_K_per_cm3": 2.5e+21, "valence_top_at": "zone-boundary point k = (1, 0, 0)", "distance_to_the_next_valence_band_of_its_spin_eV": 0.0, "distance_to_the_valence_top_of_the_other_spin_eV": 0.02}, "structure": {"cell": {"a": 16.401, "b": 5.72, "c": 5.716}, "sites": [["Sr", "8d", 0.3384, 0, 0], ["Cu", "4a", 0, 0, 0], ["F", "8e", 0.25, 0.2564, 0.25], ["F", "16g", 0.0805, 0.1667, 0.1671]], "relaxed_in": "r²SCAN", "starting_structure": "a measured one from the Crystallography Open Database"}, "ground_state": {"method": "r²SCAN", "program": "dft", "energy_above_hull_meV_per_atom": 2, "magnetic_order": "ferromagnetic", "kind_of_order_is_decided_in_this_method": false}, "notes_on_the_results": {"notes": ["Electrons, whose edge lies at the zone-boundary point k = (0.5, 0.5, 0.5): 72 mₑ along c, 75 along b and 300 along a, with a harmonic mean of 98. Their density-of-states mass, that of one band with both spins which would hold as many carriers as all their valleys do, is 25.6 mₑ. Two bands of one spin meet at the edge. The other spin's edge lies about 2.88 eV higher.", "Holes, whose edge lies at the zone-boundary point k = (1, 0, 0): 47.9 mₑ along c, 56 along b and 150 along a, with a harmonic mean of 66. Their density-of-states mass, that of one band with both spins which would hold as many carriers as all their valleys do, is 21.3 mₑ. At the edge's own wavevector, the next band of its spin lies 0.07 eV lower. Among the states within 0.1 eV of the edge, that vertical distance falls to zero. The other spin's edge lies about 0.02 eV lower.", "The gap of these bands, 2.57 eV, is well under HSE06's, 5.54, but HSE06 can overstate the gaps of such compounds, so either may be the nearer.", "A check of the slopes at some points suggests that the interpolation makes the holes about 9% too heavy.", "The remaining notes are on the crystal's structure and ground state.", "Learned potentials relaxed some other structures of this formula and put them higher, and DFT didn't calculate them, so one may still be lower.", "The magnetic order is undecided, since the lowest states are too close to rank with confidence.", "Without a U, the gap in r²SCAN of a compound with moments on an open d shell can be several times too narrow."], "on_the_method": {"known_error": "We have no test on magnets or on bands as narrow as its electrons' and holes', whose masses depend strongly on the functional, and whose real carriers often hop as small polarons."}}, "run_times": {"this_property": ["r²SCAN single point with band energies, 4 runs (18 atoms, 160 k-points, spin-polarised): from 24 s (bands at 42 k-points) to 75 s (bands at 320 k-points) on 16 vCPUs, summing to 2.9 min.", "BoltzTraP2, band interpolation and Boltzmann transport (18 atoms, 10 bands, 60 irreducible k-points): 4 s on 4 vCPUs (AMD EPYC).", "Together these used 47 vCPU-minutes."]}}